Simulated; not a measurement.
{"formula": "GdZnAsO", "space_group": "P4/nmm", "property": "magnetic ordering temperature, exchange couplings and magnons", "method": {"name": "r²SCAN fit to collinear orders' energies, with a classical Monte Carlo", "program": "The DFT code and UppASD 6.0.2", "known_error": "Our tests had too few crystals with such spins to give its error."}, "notes": ["The couplings are from the energies of collinear orders, with the relaxed crystal held. 14 runs were made, in cells of up to 32 atoms. The k-meshes have 16 to 64 points.", "The Curie–Weiss temperature is much rougher than an ordering temperature, and can have the wrong sign where couplings compete.", "A coupling's neighbours are the number of such pairs that an atom of its first site has, on average.", "With the same couplings, quantum spins S would have mean-field and Curie–Weiss temperatures (S + 1)/S times as large as these classical ones.", "The model leaves out the spins' dipolar energy, which matters where they order at a few kelvin.", "The remaining notes are on the crystal's structure and ground state.", "The gap in r²SCAN is typically 20 to 30% too narrow, by our tests.", "r²SCAN can choose the wrong magnetic order, or give one to a crystal that really has none."], "caution": "Some of these results are doubtful; see the notes after them.", "values": {"neel_temperature_K": 2.1, "mean_field_temperature_K": 11, "curie_weiss_temperature_K": -27, "model_keeps_the_order": true, "magnon_bandwidth_meV": 0.84, "fastest_magnon_speed_km_per_s": 0.18, "mean_spins_with_what_they_induce_μB": {"Gd": 7.0}, "chief_couplings": [{"pair": "Gd–Gd", "distance_Å": 3.6, "neighbours": 4, "spins": "opposed", "J_meV": -1.25}, {"pair": "Gd–Gd", "distance_Å": 3.97, "neighbours": 4, "spins": "parallel", "J_meV": -0.51}]}, "structure": {"origin_choice": 2, "cell": {"a": 3.967, "c": 8.923}, "sites": [["Gd", "2c", 0.25, 0.25, 0.3738], ["Zn", "2a", 0.75, 0.25, 0], ["As", "2c", 0.25, 0.25, 0.822], ["O", "2b", 0.75, 0.25, 0.5]], "relaxed_in": "r²SCAN", "starting_structure": "a calculated one from the Materials Project"}, "ground_state": {"method": "r²SCAN", "program": "dft", "energy_above_hull_meV_per_atom": 0, "magnetic_order": "antiferromagnetic"}, "notes_on_the_results": {"notes": ["They are fitted to E = −Σ J e·e over pairs of unit vectors, so a positive J favours parallel spins. There are 5 couplings, out to 7.2 Å, which take in those of longer bonds. Of the couplings, 3 are too small to tell from none, and taken as none. The fit misses the energies by 0.05 meV per spin, where those energies span 5.0 meV per spin. So large a misfit could hide weak couplings that matter, so the results are rough.", "All of one atom's couplings add up to: Gd +2.95 meV. In such a sum each counts as positive where it favours this order. In the model, parallel spins lie 5.0 meV per spin above this order, with the structure held.", "In the model this order is stable against every small turn, so no spiral, canting or other order lies lower.", "In one direction its order has next to no stiffness, since its layers or chains are hardly coupled or since couplings cancel, and a lone layer or chain of such spins never quite orders. So the Monte Carlo's figure is only an estimate: the temperature at which the order spreads across the finite sample that was simulated, or across one of its layers. Whether and where the real crystal orders would depend on its anisotropy and on quantum fluctuations, which are left out. Couplings that oppose this order cancel 41% of those that favour it. The Monte Carlo's figure is sensitive to errors in that share.", "The magnons are from linear spin-wave theory without anisotropy. The long waves' speed in the slowest direction couldn't be settled."]}, "run_times": {"this_property": ["r²SCAN single point, 14 runs (spin-polarised): from 13 s (8 atoms, 64 k-points) to 50 s (32 atoms, 16 k-points) on 4 vCPUs (AMD EPYC), summing to 6.4 min.", "UppASD, classical Heisenberg Monte Carlo temperature scan with the model's ground state and spin waves, 2 runs (2 spins and 8 couplings per cell, supercells of some thousands of spins): 31 s to 2.2 min each on 16 vCPUs (AMD EPYC).", "Together these used 70 vCPU-minutes."]}}